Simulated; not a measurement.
{"material": "amorphous SiO₂/largely crystalline HfO₂ with an oxide layer of 50% La and 50% Ta", "family": "dipole layers between amorphous silica and largely crystalline hafnia", "design": {"dopant": "La", "codopant": "Ta", "share": 50}, "added_cations_1e14_per_cm2": {"La": 3.63, "Ta": 3.63}, "method": "Learned potentials made this structure. NEP89 quenched the two films, and PET-MAD relaxed them, and then, with every mass set to 25 u, melted the middle of the stack at 5000 K, held it at 3200 K for 4.5 ps, cooled it to 1400 K in 9 ps and then to 100 K, and relaxed it. r²SCAN at 500 eV (PAW, Γ point, dipole correction) then relaxed it for up to 12 steps, towards 0.12 eV/Å. Atoms tagged 0 stayed where the potentials put them, and those tagged 2 moved as one body. The undoped stacks' and crystalline oxides' values were calculated beforehand in the DFT code, with the same PAW files. A threshold shift is the vacuum step of a blank, which is the same stack with a layer of HfO₂, less this stack's.", "check_against_measurements": "This method missed its check: for six elements, differences between mean shifts were 0.32 V off, where 0.25 was allowed and predicting no change gives 0.44. That supports a large change's direction, and not its size. The other quantities are unchecked.", "limits": "There is no silicon channel, gate metal or fixed charge, and the layer was put at the interface by hand. The potentials have no explicit long-range electrostatics. PET-MAD's energies favour large dipoles more than r²SCAN's do, so it probably exaggerates differences between layers. The slab's free faces can set its gap. The melt's height is fixed by an assumed volume for each oxide, which the added thickness mostly repeats.", "note": "This is one small glass. Its step scatters from glass to glass by 0.6 to 1.2 V, depending on the layer, so only the mean of many is a prediction. A state's shares are as the DFT code divides it among the atoms, and another division would give other shares.", "zero_of_the_shifts": "The blank only adds HfO₂ to HfO₂, which should shift nothing, yet its vacuum step lies 0.26 ± 0.05 V from that of the stack with no layer, for an unknown cause. So the zero of these shifts is unsure by about that much, and those from the blank were mostly more negative than the measured ones.", "threshold_shift_of_all_cells_V": {"mean": -0.384, "standard_error": 0.066, "cells": 128, "mean_from_the_stack_with_no_layer": -0.119}, "r2SCAN": {"vacuum_step_hafnia_less_silica_eV": -0.41, "slab_gap_eV": 3.717, "highest_filled_state_shares": {"Si": 0.0, "O": 0.96, "Hf": 0.04, "La": 0.0, "Ta": 0.0}, "lowest_empty_state_shares": {"Si": 0.0, "O": 0.3, "Hf": 0.05, "La": 0.3, "Ta": 0.35}, "threshold_shift_V": -1.503, "largest_force_left_eV_per_angstrom": 0.268, "dopants": {"La": {"effective_coordination_number": 5.37, "oxygen_bond_angstrom": 2.43, "share_of_its_oxygens_on_Si": 0.26, "share_of_its_oxygens_on_Hf": 0.68}, "Ta": {"effective_coordination_number": 5.01, "oxygen_bond_angstrom": 1.936, "share_of_its_oxygens_on_Si": 0.24, "share_of_its_oxygens_on_Hf": 0.67}}, "Si_O_Si_bridges": 42, "oxygens_on_one_Si": 12, "O_O_bonds": 0}, "structure_from_the_learned_potentials": {"cell_angstrom": [10.5, 10.5, 30.0], "elements": "Si Si O O O O Si Si O Si Si Si O O Si O O O O O Si Si Si O Si Si O O Si Si O Si O O O O O Si Si O O O O O O O O O O O Si O Si O O O Si O O O Si O O O O O O O O Si Si O O O O O O O O Hf Hf O Hf Hf O O Hf O O Hf Hf O O O Hf O O O O O O O Hf O O Hf Hf Hf Hf O O Hf Hf O O O Hf Hf O O O O O O Hf O O Hf Hf O O O O Hf O O Hf O O O Hf O Hf O La O O La O Ta O La O O La O O O O O O O Ta O Ta O O Ta", "tags": "010100010111011111010101011000001110111100011011101101011010000110011010122222112222222112211212121211111112222112212221112122121212211111221111111111111111111111111111", "positions_angstrom": [[0.085, 1.847, 6.467], [0.962, 7.974, 9.419], [5.733, 1.923, 9.129], [9.78, 3.652, 10.196], [9.48, 2.924, 5.836], [9.494, 8.159, 6.407], [8.336, 3.964, 6.462], [3.314, 2.114, 13.574], [6.788, 7.422, 6.177], [3.076, 4.085, 11.261], [6.895, 2.015, 10.274], [4.818, 7.868, 13.966], [6.843, 3.628, 5.888], [3.307, 5.666, 11.044], [4.524, 6.727, 11.191], [0.64, 3.726, 16.354], [5.782, 5.798, 11.52], [1.584, 9.743, 14.4], [8.656, 5.58, 6.358], [7.854, 9.502, 13.029], [0.212, 9.227, 6.758], [0.041, 4.238, 11.477], [4.4, 2.756, 8.734], [10.03, 3.713, 12.948], [8.275, 7.118, 6.839], [8.844, 7.142, 9.851], [1.119, 8.182, 11.05], [4.267, 8.167, 5.395], [3.259, 9.254, 6.146], [3.869, 7.798, 8.514], [1.657, 8.867, 6.034], [5.261, 3.991, 6.149], [6.931, 3.528, 10.897], [8.137, 5.907, 10.589], [9.918, 7.902, 13.066], [4.216, 2.88, 5.524], [1.809, 6.686, 13.302], [0.732, 0.407, 13.678], [7.169, 5.006, 11.495], [3.744, 3.257, 10.082], [1.594, 2.156, 5.918], [10.28, 0.24, 6.271], [2.362, 7.375, 8.942], [4.706, 7.707, 9.91], [4.323, 7.692, 12.462], [8.092, 7.309, 8.459], [8.322, 1.627, 9.596], [4.796, 1.194, 18.701], [3.553, 3.56, 12.727], [3.715, 9.208, 7.716], [8.908, 4.341, 13.986], [10.302, 10.385, 12.386], [5.203, 6.975, 6.074], [7.744, 4.944, 13.014], [8.313, 3.641, 8.043], [5.472, 9.338, 14.09], [9.234, 9.155, 12.24], [0.012, 2.103, 8.068], [8.856, 8.518, 10.76], [4.516, 6.73, 7.514], [3.172, 1.799, 6.195], [5.078, 5.465, 5.449], [3.427, 1.845, 7.806], [0.026, 5.835, 11.624], [10.337, 6.825, 9.286], [3.462, 0.288, 5.638], [4.916, 3.97, 7.761], [5.899, 6.863, 14.611], [6.692, 1.007, 11.531], [9.313, 2.744, 8.936], [0.701, 7.16, 12.298], [0.502, 9.185, 8.376], [5.859, 3.936, 18.963], [4.339, 4.249, 22.792], [1.862, 2.494, 24.55], [4.671, 5.999, 24.603], [9.921, 2.492, 24.604], [1.863, 5.996, 24.55], [7.131, 2.003, 17.361], [8.725, 1.577, 15.997], [3.228, 9.496, 23.076], [7.111, 9.498, 24.548], [5.816, 7.745, 24.178], [0.565, 4.241, 24.179], [4.339, 0.747, 22.793], [1.811, 7.747, 22.591], [0.564, 7.743, 24.178], [9.191, 8.424, 18.835], [8.606, 6.207, 17.364], [0.567, 0.742, 24.179], [8.479, 9.495, 23.076], [3.892, 0.156, 16.18], [6.274, 5.217, 16.672], [9.591, 0.744, 22.792], [2.591, 9.275, 16.067], [7.062, 7.742, 22.591], [4.628, 1.225, 13.254], [1.862, 9.494, 24.55], [4.974, 6.28, 18.645], [7.113, 5.998, 24.551], [3.132, 3.675, 18.575], [3.182, 9.889, 20.832], [7.216, 2.33, 19.456], [0.717, 2.682, 20.129], [3.274, 2.26, 20.951], [3.681, 7.611, 19.675], [4.233, 3.955, 20.253], [3.228, 5.998, 23.077], [5.814, 0.745, 24.179], [4.67, 9.495, 24.603], [7.109, 2.494, 24.548], [4.792, 6.74, 16.645], [10.457, 7.926, 20.628], [9.922, 5.993, 24.601], [1.811, 4.246, 22.593], [10.189, 1.061, 14.731], [8.478, 2.492, 23.078], [8.479, 5.993, 23.076], [4.668, 2.499, 24.605], [7.069, 0.233, 19.542], [0.854, 9.354, 17.112], [0.28, 10.044, 19.932], [9.589, 4.241, 22.793], [5.323, 8.928, 20.045], [3.229, 2.498, 23.076], [7.061, 0.745, 22.592], [1.023, 6.552, 16.448], [5.814, 4.247, 24.18], [9.82, 4.139, 20.445], [7.059, 4.247, 22.594], [5.756, 2.425, 20.844], [1.811, 0.748, 22.592], [9.59, 7.744, 22.789], [7.346, 8.65, 19.923], [9.676, 6.088, 20.928], [7.226, 6.677, 19.856], [4.981, 0.541, 20.51], [3.251, 2.709, 15.061], [4.34, 7.747, 22.79], [9.921, 9.493, 24.603], [1.721, 0.838, 20.437], [8.61, 2.583, 20.93], [1.306, 2.873, 18.167], [8.737, 9.197, 21.109], [8.018, 7.588, 15.412], [1.531, 3.734, 11.251], [9.538, 5.538, 14.922], [2.103, 4.935, 14.671], [0.332, 4.756, 18.69], [10.292, 5.379, 16.938], [3.576, 8.172, 17.68], [5.897, 10.314, 17.16], [2.018, 1.077, 18.493], [3.702, 5.144, 16.164], [4.794, 3.151, 16.8], [8.371, 3.28, 15.035], [7.016, 0.985, 14.836], [8.577, 10.011, 16.716], [3.64, 5.833, 20.854], [1.672, 7.598, 19.783], [3.641, 7.78, 15.093], [8.308, 4.158, 19.012], [6.33, 0.314, 13.286], [1.884, 1.472, 13.128], [6.983, 5.506, 18.428], [6.481, 8.015, 17.066], [9.923, 1.511, 17.748], [10.023, 10.043, 18.074]]}, "structure_after_r2SCAN": {"cell_angstrom": [10.5, 10.5, 30.0], "elements": "Si Si O O O O Si Si O Si Si Si O O Si O O O O O Si Si Si O Si Si O O Si Si O Si O O O O O Si Si O O O O O O O O O O O Si O Si O O O Si O O O Si O O O O O O O O Si Si O O O O O O O O Hf Hf O Hf Hf O O Hf O O Hf Hf O O O Hf O O O O O O O Hf O O Hf Hf Hf Hf O O Hf Hf O O O Hf Hf O O O O O O Hf O O Hf Hf O O O O Hf O O Hf O O O Hf O Hf O La O O La O Ta O La O O La O O O O O O O Ta O Ta O O Ta", "tags": "010100010111011111010101011000001110111100011011101101011010000110011010122222112222222112211212121211111112222112212221112122121212211111221111111111111111111111111111", "positions_angstrom": [[0.085, 1.847, 6.467], [0.96, 7.976, 9.425], [5.733, 1.923, 9.129], [9.771, 3.696, 10.156], [9.48, 2.924, 5.836], [9.494, 8.159, 6.407], [8.336, 3.964, 6.462], [3.224, 2.078, 13.449], [6.788, 7.422, 6.177], [3.054, 4.142, 11.224], [6.923, 1.987, 10.224], [5.01, 7.912, 14.006], [6.843, 3.628, 5.888], [3.276, 5.741, 11.116], [4.574, 6.719, 11.19], [0.702, 3.464, 16.107], [5.753, 5.661, 11.386], [1.513, 9.674, 14.192], [8.656, 5.58, 6.358], [7.752, 9.524, 12.966], [0.212, 9.227, 6.758], [0.025, 4.262, 11.451], [4.4, 2.756, 8.734], [9.972, 3.658, 12.871], [8.275, 7.118, 6.839], [8.836, 7.131, 9.852], [1.096, 8.208, 11.045], [4.267, 8.167, 5.395], [3.259, 9.254, 6.146], [3.869, 7.798, 8.514], [1.657, 8.867, 6.034], [5.261, 3.991, 6.149], [7.004, 3.479, 10.855], [8.155, 5.899, 10.619], [9.847, 7.951, 13.04], [4.216, 2.88, 5.524], [1.783, 6.835, 13.352], [0.653, 0.382, 13.557], [7.178, 4.952, 11.469], [3.747, 3.337, 10.046], [1.594, 2.156, 5.918], [10.28, 0.24, 6.271], [2.362, 7.375, 8.942], [4.702, 7.711, 9.91], [4.612, 7.678, 12.477], [8.092, 7.309, 8.459], [8.35, 1.594, 9.557], [4.378, 0.579, 18.641], [3.498, 3.562, 12.673], [3.715, 9.208, 7.716], [8.91, 4.337, 13.947], [10.198, 10.407, 12.276], [5.203, 6.975, 6.074], [7.672, 4.847, 13.013], [8.313, 3.641, 8.043], [5.422, 9.461, 14.191], [9.136, 9.174, 12.2], [0.012, 2.103, 8.068], [8.799, 8.517, 10.725], [4.516, 6.73, 7.514], [3.172, 1.799, 6.195], [5.078, 5.465, 5.449], [3.427, 1.845, 7.806], [0.042, 5.852, 11.685], [10.338, 6.819, 9.305], [3.462, 0.288, 5.638], [4.916, 3.97, 7.761], [6.155, 7.065, 14.753], [6.665, 0.938, 11.408], [9.313, 2.744, 8.936], [0.664, 7.227, 12.322], [0.502, 9.185, 8.376], [5.734, 3.665, 18.84], [4.122, 3.758, 22.525], [1.645, 2.003, 24.283], [4.454, 5.508, 24.337], [9.704, 2.001, 24.338], [1.645, 5.505, 24.284], [6.893, 1.798, 17.197], [8.609, 1.483, 15.876], [3.011, 9.005, 22.81], [6.894, 9.006, 24.282], [5.599, 7.254, 23.912], [0.347, 3.75, 23.913], [4.121, 0.256, 22.526], [1.594, 7.256, 22.324], [0.346, 7.251, 23.912], [9.191, 8.227, 18.43], [8.6, 5.85, 17.312], [0.35, 0.251, 23.913], [8.262, 9.004, 22.81], [3.596, 0.02, 15.997], [6.267, 5.058, 16.582], [9.374, 0.252, 22.525], [2.434, 9.054, 15.868], [6.844, 7.251, 22.325], [4.5, 1.18, 13.04], [1.645, 9.003, 24.283], [4.972, 6.087, 18.53], [6.896, 5.506, 24.284], [3.059, 3.182, 18.326], [3.059, 9.346, 20.608], [7.114, 2.019, 19.293], [0.726, 2.209, 19.874], [3.143, 1.803, 20.741], [3.554, 7.312, 19.539], [4.085, 3.517, 20.072], [3.01, 5.507, 22.81], [5.596, 0.254, 23.912], [4.453, 9.004, 24.337], [6.892, 2.003, 24.282], [4.873, 6.654, 16.58], [10.283, 7.507, 20.346], [9.704, 5.502, 24.335], [1.594, 3.754, 22.327], [10.106, 0.986, 14.642], [8.261, 2.001, 22.811], [8.261, 5.502, 22.81], [4.451, 2.007, 24.338], [6.88, -0.044, 19.277], [0.545, 8.982, 16.655], [0.145, 9.687, 19.823], [9.372, 3.75, 22.526], [5.29, 8.527, 19.972], [3.011, 2.006, 22.81], [6.844, 0.253, 22.326], [1.008, 6.254, 16.496], [5.596, 3.755, 23.914], [9.829, 3.646, 20.278], [6.841, 3.756, 22.327], [5.623, 2.024, 20.613], [1.594, 0.256, 22.325], [9.372, 7.253, 22.523], [7.216, 8.355, 19.396], [9.71, 5.604, 20.666], [7.286, 6.382, 19.727], [4.948, 0.065, 20.403], [3.195, 2.642, 14.946], [4.122, 7.256, 22.524], [9.704, 9.002, 24.337], [1.706, 0.361, 20.154], [8.56, 2.097, 20.697], [1.216, 2.484, 17.869], [8.532, 8.712, 20.79], [8.396, 7.724, 15.75], [1.514, 3.785, 11.176], [9.669, 5.54, 14.761], [2.076, 4.94, 14.556], [0.235, 4.239, 18.476], [10.251, 5.027, 16.768], [3.552, 8.019, 17.555], [5.604, 10.187, 16.976], [1.498, 0.445, 18.093], [3.742, 5.132, 15.995], [4.788, 3.134, 16.562], [8.489, 3.363, 15.152], [6.923, 1.217, 14.592], [8.5, 9.958, 16.553], [3.455, 5.387, 20.596], [1.539, 7.27, 19.52], [3.737, 7.688, 14.998], [8.217, 3.808, 18.93], [6.247, 0.338, 13.168], [1.774, 1.48, 13.018], [6.949, 5.189, 18.37], [6.593, 7.968, 17.324], [9.721, 1.42, 17.616], [10.111, 9.916, 17.904]]}, "run_times": ["melt and quench of 2 cells with the learned potential PET-MAD, 64 runs (168 atoms): 2,310 to 6,753 s each on 4 vCPUs (AMD EPYC, Intel Xeon).", "r²SCAN relaxation, 128 runs (168 atoms): 128 to 709 s each on 16 vCPUs (AMD EPYC, Intel Xeon).", "HSE06 single point, 4 runs (168 atoms): 451 to 754 s each on 16 vCPUs (AMD EPYC)."]}